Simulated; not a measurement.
{"formula": "C6H9NO3", "space_group": "Pca2_1", "property": "Bader charges", "method": {"name": "r²SCAN+rVV10, with Bader's analysis of the density", "program": "our DFT code", "known_error": "In our tests on over 100 crystals, our DFT code's and VASP's mean charges of an element differed by 0.01 e in the median, and by about 0.3 e at most, in perchlorates, where our DFT code's match a calculation with all the electrons."}, "notes": ["Sites are numbered by element in the order of the structure's list, and are given only where an element's atoms differ by 0.05 e or more.", "A Bader charge is not an oxidation state: in a salt it's usually smaller, and in an alloy it also counts how the atoms share the space.", "Our own script averages the atoms' charges, and gives any maximum of the density on a bond between two like atoms of a non-metal or metalloid to those atoms.", "The remaining notes are on the crystal's structure and ground state.", "In a crystal of molecules, the gap in r²SCAN+rVV10 was typically 35 to 45% narrower than by G₀W₀ in our tests."], "values": {"mean_charges_e": {"C": 0.69, "H": 0.09, "O": -1.2, "N": -1.32}, "charges_of_unlike_sites_e": {"C1": 0.07, "C2": -0.02, "C3": 0.37, "C4": 1.62, "C5": -0.04, "C6": 2.13, "H1": 0.02, "H2": 0.03, "H3": -0.01, "H4": 0.04, "H5": 0.53, "H6": 0.11, "H7": 0.0, "H8": 0.05, "H9": 0.01, "O1": -1.12, "O2": -1.22, "O3": -1.27}, "mean_basin_volumes_Å3": {"C": 7.0, "H": 6.2, "O": 17.0, "N": 13.8}}, "structure": {"cell": {"a": 8.628, "b": 9.992, "c": 7.579}, "sites": [["C", "4a", -0.0014, 0.1732, 0], ["C", "4a", 0.0041, 0.7969, 0.697], ["C", "4a", 0.0359, 0.3015, 0.8962], ["C", "4a", 0.0487, 0.2754, 0.7008], ["C", "4a", 0.1523, 0.8911, 0.4387], ["C", "4a", 0.1419, 0.5725, 0.2391], ["H", "4a", 0.027, 0.8882, 0.7717], ["H", "4a", 0.0957, 0.1057, 0.9721], ["H", "4a", 0.0957, 0.7255, 0.73], ["H", "4a", 0.1059, 0.244, 0.2423], ["H", "4a", 0.1376, 0.5589, 0.5083], ["H", "4a", 0.1459, 0.343, 0.943], ["H", "4a", 0.153, 0.9114, 0.2968], ["H", "4a", 0.169, 0.9863, 0.5062], ["H", "4a", 0.2512, 0.8268, 0.4685], ["O", "4a", 0.0604, 0.6469, 0.1144], ["O", "4a", 0.1311, 0.2002, 0.6225], ["O", "4a", 0.2471, 0.4989, 0.1935], ["N", "4a", 0.0859, 0.5984, 0.3986]], "relaxed_in": "r²SCAN+rVV10", "starting_structure": "a measured one from the Crystallography Open Database"}, "ground_state": {"method": "r²SCAN+rVV10", "program": "our DFT code", "energy_above_hull_meV_per_atom": 141, "magnetic_order": "none"}, "notes_on_the_results": {"notes": ["The remaining notes are on the crystal's structure and ground state.", "Its volume ends 8% smaller than in the measured structure from which it began. The calculation leaves out thermal and zero-point expansion."]}, "run_times": {"this_property": ["Our DFT code, r²SCAN+rVV10 single point with Bader charges (76 atoms, 72 k-points): 25 s on 16 vCPUs (AMD EPYC)."]}}